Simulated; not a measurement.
{"formula": "C2H6BiN9OS", "space_group": "P-1", "property": "Seebeck coefficient against doping and temperature", "of": {"carriers": "electrons"}, "method": {"name": "Boltzmann equation at a constant relaxation time, on HSE06's bands with spin–orbit coupling, as our own script fitted them to its levels and r²SCAN's", "program": "The DFT code and BoltzTraP2 26.3.1", "known_error": "In our only tests with gaps over 1 eV in r²SCAN, on three oxides and TiCoSb, whose gaps reach 2.2 eV, it fell short of all 14 measured coefficients, typically by a third. Our checks add no k-points between the lines that a note describes, so a value can occasionally be off by several times what they show, above all where many bands cross near an edge, as in a supercell."}, "notes": ["Each mass is that of one parabolic band with as many electrons and the same conductivity or Seebeck coefficient.", "While one sign of carrier conducts, the coefficient depends on how the relaxation time changes with energy, and not on its length. The second set of values has scattering in proportion to the density of states, which in doped crystals missed measurements by more, nearly always falling short, and sometimes had the wrong sign.", "The highest power factor is sought among the dopings of 10¹⁷ to 10²¹ per cm³ that give the coefficient the carriers' own sign, and leave the Fermi level within 0.5 eV of the gap.", "Doping only moves the Fermi level in the static crystal's bands, which is crude at 10²¹ per cm³. Phonon drag and polarons are left out, and whether the crystal can be so doped or so heated isn't calculated.", "The remaining notes are on the crystal's structure and ground state.", "r²SCAN makes azides too stable beside N₂. So an azide can seem stable though the real one would release energy by giving off N₂.", "Without spin–orbit coupling, the gap in r²SCAN+rVV10 of a compound of Pb, Bi or Po can be far wider than the real one, as it is in PbTe and Bi₂Te₃.", "With spin–orbit coupling a gap in r²SCAN+rVV10 is usually too narrow, so it needn't be nearer the real one than the gap without."], "caution": "Some of these results are doubtful; see the notes after them.", "structure": {"cell": {"a": 6.309, "b": 6.876, "c": 11.391, "alpha": 98.26, "beta": 103.97, "gamma": 104.64}, "sites": [["Bi", "2i", 0.2221, 0.3259, 0.0457], ["C", "2i", 0.121, 0.1533, 0.4055], ["C", "2i", 0.4193, 0.7381, 0.5595], ["O", "2i", 0.3105, 0.3697, 0.2657], ["N", "2i", -0.0083, 0.6207, 0.3226], ["N", "2i", 0.0064, 0.5943, 0.2239], ["N", "2i", 0.0224, 0.5657, 0.1195], ["N", "2i", 0.1272, 0.9336, 0.9242], ["N", "2i", 0.2715, 0.8722, 0.8948], ["N", "2i", 0.4087, 0.812, 0.8633], ["N", "2i", 0.411, 0.1652, 0.6944], ["N", "2i", 0.4394, 0.2595, 0.7911], ["N", "2i", 0.4705, 0.3597, 0.8932], ["H", "2i", 0.0489, 0.8851, 0.6596], ["H", "2i", 0.1323, 0.0258, 0.451], ["H", "2i", 0.1601, 0.2954, 0.4737], ["H", "2i", 0.2857, 0.6721, 0.6002], ["H", "2i", 0.3889, 0.8715, 0.5258], ["H", "2i", 0.4295, 0.6266, 0.4846], ["S", "2i", 0.3197, 0.176, 0.3169]], "relaxed_in": "r²SCAN+rVV10", "starting_structure": "a measured one from the Crystallography Open Database"}, "values": {"net_doping_per_cm3": [1e+18, 1e+19, 1e+20, 1e+21], "seebeck_coefficient_microvolt_per_K": {"300 K": [-690, -492, -292, -87], "600 K": [-719, -520, -321, -111], "900 K": [-737, -538, -339, -132]}, "seebeck_coefficient_with_scattering_by_density_of_states_microvolt_per_K": {"300 K": [-688, -490, -290, -84], "600 K": [-722, -523, -324, -118], "900 K": [-752, -554, -355, -156]}, "seebeck_coefficient_by_axis_microvolt_per_K": {"best conducting": {"300 K": [-686, -488, -288, -81], "600 K": [-714, -516, -316, -105], "900 K": [-731, -532, -333, -125]}, "second": {"300 K": [-728, -530, -331, -125], "600 K": [-751, -552, -353, -141], "900 K": [-769, -570, -371, -166]}, "third": {"300 K": [-650, null, null, null], "600 K": [null, null, null, null], "900 K": [null, null, null, null]}}, "conductivity_over_relaxation_time_1e18_per_ohm_m_s": {"300 K": [0.0066, 0.065, 0.65, 5.4], "600 K": [0.0047, 0.047, 0.46, 3.8], "900 K": [0.0036, 0.036, 0.35, 2.9]}, "conductivity_over_relaxation_time_by_axis_1e18_per_ohm_m_s": {"best conducting": {"300 K": [0.017, 0.17, 1.7, 14], "600 K": [0.012, 0.12, 1.2, 9.3], "900 K": [0.0088, 0.088, 0.86, 7.1]}, "second": {"300 K": [0.0021, 0.021, 0.21, 2.3], "600 K": [0.002, 0.02, 0.2, 1.9], "900 K": [0.0018, 0.018, 0.17, 1.6]}, "third": {"300 K": [0.00034, null, null, null], "600 K": [null, null, null, null], "900 K": [null, null, null, null]}}, "fermi_level_above_the_conduction_band_bottom_eV": {"300 K": [-0.16, -0.1, -0.04, 0.04], "600 K": [-0.36, -0.24, -0.12, 0.02], "900 K": [-0.57, -0.39, -0.21, -0.01]}, "conductivity_mass_in_electron_masses": {"300 K": [4.3, 4.3, 4.4, 5.3], "600 K": [6.0, 6.0, 6.1, 7.4], "900 K": [7.9, 7.9, 8.0, 9.6]}, "seebeck_mass_in_electron_masses": {"300 K": [4.6, 4.6, 4.5, 3.0], "600 K": [2.9, 2.9, 2.8, 2.0], "900 K": [2.2, 2.2, 2.1, 1.7]}, "highest_power_factor_over_relaxation_time_1e10_W_per_m_K2_s": {"300 K": 7.2, "600 K": 6.8, "900 K": 6.3}, "doping_at_that_power_factor_per_cm3": {"300 K": 3e+20, "600 K": 4e+20, "900 K": 5e+20}, "seebeck_coefficient_at_that_power_factor_microvolt_per_K": {"300 K": -191, "600 K": -198, "900 K": -200}, "gap_of_these_bands_eV": 3.11}, "ground_state": {"method": "r²SCAN+rVV10", "program": "dft", "energy_above_hull_meV_per_atom": 437, "magnetic_order": "none"}, "notes_on_the_results": {"notes": ["The bands are r²SCAN's, corrected by a fit to HSE06's own levels at 37 k-points. Near the edges the fit misses a point that is left out of it by about 3 meV, on average.", "The bands have a gap of 3.11 eV, against a gap of 2.54 eV in r²SCAN with spin–orbit coupling.", "Within 0.3 eV of their bottom, the conduction bands have minima at the zone-boundary point k = (0.5, 0, −0.5) (one valley) and at a point near k = (0.37, 0.23, −0.61) (2 valleys, 0.27 eV higher). Here k is in the reciprocal axes of the conventional cell. Valleys with a barrier of under 15 meV between them count as one. Where two bands cross, the interpolation can make the crossing look like a valley.", "The sums count the calculated bands' states within 1.2 eV of the band edges, with BoltzTraP2's limit on the Fermi function's argument (fd._FD_XMAX) set to 60. For the second set, our script finds the mean squared velocity at each energy in bins of 0.005 meV, on up to eight randomly shifted k-meshes.", "BoltzTraP2 interpolated the bands from 501 k-points that symmetry leaves distinct, and misses further points near the edges by about 1 meV. The crystal's lattice planes lie up to 10.8 Å apart, so each k-point near a band edge was put on a line of 12 across the zone, at right angles to those planes. As a check, the sums were repeated with lines of half as many, and with a Fourier series that is smoother from one line to the next, each time with other random shifts. That changes the given tables of Seebeck coefficients and conductivities by 2% or less, with a coefficient's size taken as at least 86 μV/K and at most 500. The values along an axis are null wherever it conducts under 2% as well as the best, since the fit's errors of a few meV can exceed the bands' own dispersion along it.", "The values without an axis are for grains of all orientations side by side. In so low a symmetry the axes are the conductivity's principal ones, which are found anew at each doping and temperature. It can conduct under 5% as well along the third as it does at best, so the coefficient there is of little use."]}, "run_times": {"this_property": ["r²SCAN single point, 2 runs (40 atoms): 10 s (24 k-points) and 16 s (90 k-points) on 16 vCPUs (AMD EPYC).", "r²SCAN single point with band energies, 3 runs (40 atoms, 24 k-points): from 10 s (bands at 15 k-points) to 31 s (bands at 113 k-points) on 16 vCPUs (AMD EPYC), summing to 55 s.", "r²SCAN+SOC single point with band energies, 5 runs (40 atoms, 24 k-points): from 26 s (bands at 7 k-points) to 1.7 min (bands at 76 k-points) on 16 vCPUs, summing to 5.6 min.", "Gaussian-process model of a hybrid's correction to the bands, 3 runs: 1 to 2 s each on 4 vCPUs, summing to 5 s.", "HSE06+SOC single point with band energies, 4 runs (40 atoms, 12 k-points, light settings): from 59 s to 87 s (both of those: bands at 9 k-points) on 32 vCPUs (AMD EPYC), summing to 4.6 min.", "r²SCAN+SOC single point with band energies, 4 runs (40 atoms, 24 k-points): from 59 s to 3.4 min (both of those: bands at 72 k-points) on 16 vCPUs (Intel Xeon), summing to 8.0 min.", "BoltzTraP2, band interpolation and Boltzmann transport, 3 runs (40 atoms, 11 bands): from 17 s (252 irreducible k-points) to 22 s (501 irreducible k-points) on 4 vCPUs (AMD EPYC), summing to 57 s.", "BoltzTraP2, band interpolation and search for valleys (40 atoms, 11 bands, 217 irreducible k-points): 4 s on 4 vCPUs (AMD EPYC).", "Together these used 6.5 vCPU-hours."]}}